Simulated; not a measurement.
{"formula": "CrNi2Pt8", "space_group": "C2/m", "property": "relaxed structure and formation energy", "method": {"name": "r²SCAN", "program": "our DFT code", "known_error": "On magnetic metals in our tests, it missed measured formation enthalpies by 0.08 eV per atom and volumes by 2% on average. Its competing phases and elements may have used any of our builds. Put on one zero, their energies agreed within 0.13 meV per atom in nine of ten, but about one magnetic run in fifty ended in another state."}, "notes": ["A learned potential took the relaxation's first steps, and DFT finished it. No distortion of lower symmetry was looked for, except any that an order of spins or orbitals brings, so the crystal may be unstable against one.", "The values with spin–orbit coupling rest on a further run, with no atom moved and the spins started along c. All the others leave it out. In our tests on six compounds, our DFT code and VASP differed by 0.01 eV per atom on average in the coupling's effect on the formation energy.", "The hull is built from a list of measured and predicted phases of these elements, in the same method. Most of those were relaxed by a learned potential and then loosely by DFT, which in a few left the potential's cell as it was.", "In our tests the cohesive energies of 22 transition metals missed by 0.4 eV per atom on average, and a compound carries its elements' errors in proportion.", "The states at the Fermi level are averaged over about 0.1 eV.", "A label such as Pt1 counts that element's sites, in the structure's order.", "The formation energy is relative to antiferromagnetic bcc Cr, ferromagnetic fcc Ni and fcc Pt.", "Our list of phases has no other structure of this formula, so none was compared.", "r²SCAN puts the magnetic metals Cr, Fe and Co too low in energy beside many of their compounds, so one that has been made can seem unstable, most of all where that element is among its competing phases. In our tests, the formation energies of CoSb, Co₂P, Zr₂Co, HfCo₂, FeGe, FeSi and Cr₃Si lay about 0.1 to 0.2 eV per atom above measured ones, but those of Pt's alloys with Cr or Fe (CrPt₃, FePt, FePt₃ and Fe₃Pt) lay about as far below.", "r²SCAN can give a metal moments that are too large, or that the real one lacks, and can choose the wrong order."], "values": {"formation_energy_eV_per_atom": -0.162, "energy_above_hull_meV_per_atom": 32, "cohesive_energy_eV_per_atom": 5.46, "band_gap_eV": 0.0, "states_at_fermi_level_per_eV_per_atom": 0.87, "unenhanced_sommerfeld_coefficient_mJ_per_K2_per_mol_of_atoms": 2.06, "density_g_per_cm3": 18.08, "volume_Å3_per_atom": 14.44, "magnetic_order": "ferrimagnetic", "kind_of_order_is_decided_in_this_method": true, "net_moment_μB_per_formula_unit": 0.22, "formation_energy_with_spin_orbit_eV_per_atom": -0.15, "band_gap_with_spin_orbit_eV": 0.0, "states_at_fermi_level_with_spin_orbit_per_eV_per_atom": 0.93, "dimensions_of_bonding": 3, "is_polar": false, "nearest_neighbours_Å": {"Ni–Pt": 2.61, "Cr–Pt": 2.69}, "neighbours": {"Cr": "12 Pt at 2.69 to 2.79 Å [cuboctahedron]", "Ni": "10 Pt at 2.61 to 2.81 Å and 2 Ni at 2.77 Å [cuboctahedron]", "Pt1": "3 Ni (1 at 2.66 and 2 at 2.67 Å), 8 Pt at 2.69 to 2.89 Å and 1 Cr at 2.73 Å [cuboctahedron]", "Pt2": "3 Ni (1 at 2.64 and 2 at 2.81 Å), 1 Cr at 2.69 Å and 8 Pt at 2.70 to 2.77 Å [cuboctahedron]", "Pt3": "3 Ni (1 at 2.61 and 2 at 2.66 Å), 7 Pt at 2.69 to 2.80 Å and 2 Cr at 2.79 Å [cuboctahedron]", "Pt4": "1 Ni at 2.70 Å, 9 Pt at 2.72 to 2.80 Å and 2 Cr at 2.76 Å [cuboctahedron]"}, "shortest_distances_of_other_pairs_Å": {"Cr–Ni": 3.81, "Cr–Cr": 3.9}, "lowest_mixture_of_other_formulas": [{"formula": "NiPt2", "space_group": "I4/mmm", "share_of_atoms": 0.545, "formation_energy_eV_per_atom": -0.125, "structure_is_from": "Alexandria"}, {"formula": "CrPt5", "space_group": "Cmmm", "share_of_atoms": 0.273, "formation_energy_eV_per_atom": -0.239, "structure_is_from": "Alexandria"}, {"formula": "CrPt3", "space_group": "Pm-3m", "share_of_atoms": 0.182, "formation_energy_eV_per_atom": -0.334, "structure_is_from": "the Materials Project"}], "energy_above_that_mixture_meV_per_atom": 32}, "structure": {"cell": {"a": 13.86, "b": 3.896, "c": 6.139, "beta": 106.58}, "sites": [["Cr", "2a", 0, 0, 0], ["Ni", "4i", 0.2734, 0, 0.3633], ["Pt", "4i", 0.0967, 0, 0.4549], ["Pt", "4i", 0.1816, 0, 0.922], ["Pt", "4i", 0.3583, 0, 0.802], ["Pt", "4i", 0.4527, 0, 0.27]], "relaxed_in": "r²SCAN", "before_relaxation": {"source": "a calculated one from the Alexandria database", "space_group": "C2/m", "cell": {"a": 13.934, "b": 3.911, "c": 6.17, "beta": 106.2}, "sites": [["Cr", "2a", 0, 0, 0], ["Ni", "4i", 0.2749, 0, 0.3676], ["Pt", "4i", 0.0966, 0, 0.4491], ["Pt", "4i", 0.1815, 0, 0.9162], ["Pt", "4i", 0.3623, 0, 0.8122], ["Pt", "4i", 0.4531, 0, 0.2714]]}}, "run_times": {"relaxation_and_ground_state": ["The learned potential PET-OMat, first guess at the structure, which DFT may not use (11 atoms): 8 s on 4 vCPUs (Intel Xeon).", "Our DFT code, r²SCAN single point (11 atoms, 72 k-points, spin-polarised): 24 s on 4 vCPUs (AMD EPYC).", "Our DFT code, r²SCAN single point, 20 runs (spin-polarised): from 15 s (11 atoms, 360 k-points, light settings) to 96 s (22 atoms, 320 k-points) on 16 vCPUs (AMD EPYC), summing to 14 min.", "Our DFT code, r²SCAN relaxation, 4 runs (spin-polarised): from 24 s (11 atoms, 240 k-points, 5 steps) to 1.9 min (22 atoms, 120 k-points, 7 steps) on 16 vCPUs (AMD EPYC), summing to 3.7 min.", "Our DFT code, r²SCAN single point with band energies (11 atoms, 640 k-points, bands at 404 k-points, spin-polarised): 69 s on 16 vCPUs (AMD EPYC).", "Our DFT code, r²SCAN single point with density of states (11 atoms, 135 k-points, 1,080-point k-mesh for the density of states, spin-polarised): 26 s on 16 vCPUs (AMD EPYC).", "Our DFT code, r²SCAN+SOC single point with density of states (11 atoms, 135 k-points, 1,080-point k-mesh for the density of states): 82 s on 16 vCPUs (AMD EPYC).", "Together these used 5.6 vCPU-hours."]}}